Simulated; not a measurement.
{"formula": "Ga2(HPO3)3", "space_group": "P6_3/m", "property": "elastic stiffness", "method": {"name": "r²SCAN, from the stresses under strains of about 1% with the atoms relaxed, at 0 K", "program": "dft", "known_error": "In our tests of r²SCAN on semiconductors and insulators without moments, the bulk modulus was typically 6% from the measured one (167 crystals), and the shear modulus 4%, mostly too high (57)."}, "notes": ["The constants are the independent ones, in Voigt's notation, with x along a and y in the plane of a and b.", "The first three moduli are a polycrystal's, as Hill's means of Reuss's and Voigt's bounds, and they give the sound speeds and the Debye temperature. The hydrostatic bulk modulus is a single crystal's, in the limit of zero pressure. The minimum conductivity is Cahill's estimate of what vibrations alone would carry in the same solid fully disordered, at high temperature, and isn't the crystal's.", "An elastically stable crystal can still have unstable vibrations.", "The remaining notes are on the crystal's structure and ground state.", "The gap in r²SCAN is typically 20 to 30% too narrow, by our tests."], "caution": "Some of these results are doubtful; see the notes after them.", "structure": {"cell": {"a": 7.942, "c": 7.253}, "sites": [["Ga", "4f", "1/3", "2/3", 0.0504], ["H", "6h", 0.0262, 0.1829, 0.25], ["P", "6h", 0.3568, 0.0475, 0.25], ["O", "6h", 0.1297, 0.5188, 0.25], ["O", "12i", 0.1642, 0.7317, 0.5739]], "relaxed_in": "r²SCAN", "starting_structure": "a measured one from the Crystallography Open Database"}, "values": {"bulk_modulus_GPa": 35.0, "shear_modulus_GPa": 22.7, "young_modulus_GPa": 56.0, "poisson_ratio": 0.23, "elastically_stable": true, "elastic_constants_GPa": {"C11": 43.7, "C12": 18.8, "C13": 16.5, "C33": 170, "C44": 25.5}, "density_g_per_cm3": 3.18, "hydrostatic_bulk_modulus_GPa": 29.9, "bulk_modulus_bounds_GPa": [29.9, 40.1], "shear_modulus_bounds_GPa": [19.0, 26.4], "universal_anisotropy_index": 2.3, "bulk_over_shear_modulus": 1.54, "young_moduli_along_x_y_z_GPa": [35.1, 35.1, 161], "linear_compressibilities_along_x_y_z_per_TPa": [15.2, 15.2, 2.93], "longitudinal_sound_speed_km_per_s": 4.53, "transverse_sound_speed_km_per_s": 2.67, "mean_sound_speed_km_per_s": 2.96, "debye_temperature_K": 389, "minimum_lattice_thermal_conductivity_W_per_m_K": 1.1}, "ground_state": {"method": "r²SCAN", "program": "dft", "energy_above_hull_meV_per_atom": 0, "magnetic_order": "none"}, "notes_on_the_results": {"notes": ["The crystal is so anisotropic that its polycrystal's shear modulus, and what follows from that, is only a rough guide."]}, "run_times": {"this_property": ["r²SCAN relaxation in a fixed cell for the elastic constants, 3 runs (34 atoms, 4×4×4 k-mesh): from 18 s (2 steps) to 1.7 min (5 steps) on 4 vCPUs, summing to 2.6 min.", "r²SCAN relaxation in a fixed cell for the elastic constants, 2 runs (34 atoms, 4×4×4 k-mesh, 5 steps): 34 s to 3.0 min each on 16 vCPUs (Intel Xeon).", "Together these used 68 vCPU-minutes."]}}